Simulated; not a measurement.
{"formula": "GdMnON", "space_group": "P4/nmm", "property": "band gap", "method": {"name": "HSE06, without phonons or spin–orbit coupling", "program": "dft", "known_error": "In our tests on 44 magnetic insulators of 3d metals, HSE06 missed the measured gap, mostly an edge of absorption, by 0.7 eV on average, and was usually too wide."}, "notes": ["HSE06's band edges were sought on its k-mesh, at points where the ground state's bands lie at or near their edges, and where its own levels pointed to a narrower gap. So a place that symmetry doesn't fix is usually taken from those bands, and is only rough.", "HSE06 can hold up moments and open a false gap in a compound that is really a metal, as many with one d electron or a mixed valence are.", "HSE06 with spin–orbit coupling isn't set up here for magnets.", "Coordinates of k are in the reciprocal axes of the conventional cell.", "The remaining notes are on the crystal's structure and ground state.", "r²SCAN can give a metal moments that are too large, or that the real one lacks, and can choose the wrong order."], "caution": "The crystal's structure or ground state is in some doubt; see the notes after the results.", "values": {"band_gap_eV": 0.42, "gap_type": "indirect, but nearly direct", "valence_top_at": "near k = (0.08, 0.06, 0.5)", "conduction_bottom_at": "Z", "least_direct_gap_eV": 0.44, "least_direct_gap_at": "Z", "band_gap_with_spin_orbit_eV": null}, "structure": {"origin_choice": 2, "cell": {"a": 3.912, "c": 7.756}, "sites": [["Gd", "2c", 0.25, 0.25, 0.3542], ["Mn", "2a", 0.75, 0.25, 0], ["O", "2b", 0.75, 0.25, 0.5], ["N", "2c", 0.25, 0.25, 1.0423]], "relaxed_in": "r²SCAN", "starting_structure": "a calculated one from the Open Quantum Materials Database"}, "ground_state": {"method": "r²SCAN", "program": "dft", "energy_above_hull_meV_per_atom": 132, "band_gap_eV": 0.0, "magnetic_order": "antiferromagnetic", "kind_of_order_is_decided_in_this_method": false}, "notes_on_the_results": {"notes": ["At their nearest, the two edges' k-points lie 0.17 Å⁻¹ apart.", "The remaining notes are on the crystal's structure and ground state.", "The crystal's relaxation moved far from the starting structure.", "The magnetic order is undecided, since the lowest states are too close to rank with confidence.", "In its magnetic order, a distortion shifts atoms by up to 0.02 Å, which is averaged out in the structure that is given.", "The ground state's bands, in r²SCAN, touch or overlap only slightly, and that functional can close a real gap."]}, "run_times": {"this_property": ["HSE06 single point with band energies, 3 runs (8 atoms, 128 k-points, spin-polarised): from 84 s to 2.0 min (both of those: bands at 3 k-points) on 16 vCPUs (Intel Xeon), summing to 4.8 min.", "PBEsol+U single point, 2 runs (8 atoms, 18 k-points, spin-polarised): 6 to 8 s each on 4 vCPUs (Intel Xeon).", "PBEsol+U search for the lowest filling of the orbitals (8 atoms, 18 k-points, spin-polarised, light settings): 27 s on 4 vCPUs (Intel Xeon).", "Together these used 80 vCPU-minutes."]}}